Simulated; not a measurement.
{"formula": "BaPdF5", "space_group": "P-1", "property": "large polarons", "method": {"name": "r²SCAN, by Fröhlich's model and Feynman's solution of it, from the band masses, the Born charges and the vibrations at Γ", "program": "dft", "known_error": "In our tests on six simple semiconductors and halides, the electrons' coupling lay within 20% of the value that follows from measurements in five (listed by Devreese, arXiv:cond-mat/0004497) and was half of it in CuCl (whose measured phonon we took from memory), and holes, edges of d or f bands and compounds of Pb, Bi or Po weren't tested."}, "notes": ["Masses are in electron masses, at the polar phonons' energy from each band edge, and α is the Fröhlich coupling. The model leaves out short-range forces, which can trap a carrier whatever its α.", "Here k is in the reciprocal vectors of the cell that is given.", "The remaining notes are on the crystal's structure and ground state.", "In our tests on compounds of Rh, Ir, Pd, Pt or Au with oxygen or a halogen, the gap in r²SCAN was typically 30 to 50% narrower than HSE06's, which may itself be too wide."], "caution": "Some of these results are doubtful; see the notes after them.", "values": {"electron_frohlich_coupling": null, "electron_polaron_binding_meV": null, "electron_polaron_mass_m_e": null, "hole_frohlich_coupling": null, "hole_polaron_binding_meV": null, "hole_polaron_mass_m_e": null, "mean_longitudinal_polar_phonon_meV": 27}, "structure": {"cell": {"a": 4.837, "b": 5.243, "c": 9.15, "alpha": 94.94, "beta": 102, "gamma": 111.59}, "sites": [["Ba", "2i", 0.1953, 0.5022, 0.768], ["Pd", "1a", 0, 0, 0], ["Pd", "1f", 0.5, 0, 0.5], ["F", "2i", 0.1046, 0.7894, 0.5312], ["F", "2i", 0.2177, 0.4066, 0.0708], ["F", "2i", 0.2796, 0.0325, 0.8686], ["F", "2i", 0.3103, 0.0671, 0.3072], ["F", "2i", 0.4512, 0.6567, 0.3832]], "relaxed_in": "r²SCAN", "starting_structure": "a guess, made by putting other elements into another crystal's structure, and relaxing or resizing it with learned potentials"}, "ground_state": {"method": "r²SCAN", "program": "dft", "energy_above_hull_meV_per_atom": 2, "magnetic_order": "none"}, "notes_on_the_results": {"notes": ["ε∞ is 3.73 and ε₀ is 8.58, and 1/ε∞ − 1/ε₀, as a mean over directions, is 0.161. The longitudinal polar modes that screen most lie between 16 and 76 meV. One mean stands for them only roughly.", "Electrons, at the zone-boundary point k = (0.5, −0.5, 0): the conductivity mass is 2.3, and α uses ⟨√m⟩² = 3.9. Summed over the polar modes, α is 8.12, and with a mean phonon of 28 meV the length √(ħ/2mω) is 5.9 Å. The polaron is bound by 275 meV, and its mass is 460. With the band's anisotropy, the coupling is taken to add to the polaron's mass as α = 11.15 would in a round band. By direction and band, the masses run from about 0.94 to 42 or more, so one mass stands for them only roughly. The polaron's binding and mass are unsure, since so strongly coupled a carrier may well trap itself and hop, which a large polaron's model doesn't describe. None of these numbers for the electrons counts as a value, since in r²SCAN another valley at the zone-boundary point k = (0, 0.5, −0.5), or a flat stretch of the band, lies within 0.05 eV of their edge, and the model leaves that out.", "Holes, at the zone-boundary point k = (0, 0, 0.5): the conductivity mass is 2.4, and α uses ⟨√m⟩² = 3.4. Summed over the polar modes, α is 7.45, and with a mean phonon of 28 meV the length √(ħ/2mω) is 6.3 Å. The polaron is bound by 244 meV, and its mass is 200. With the band's anisotropy, the coupling is taken to add to the polaron's mass as α = 9.48 would in a round band. By direction and band, the masses run from about 1.0 to 18 or more, so one mass stands for them only roughly. The polaron's binding and mass are unsure, since so strongly coupled a carrier may well trap itself and hop, which a large polaron's model doesn't describe. None of these numbers for the holes counts as a value, since in r²SCAN another valley at the zone-boundary point k = (0.5, 0, 0), or a flat stretch of the band, lies within 0.05 eV of their edge, and the model leaves that out.", "With so narrow a calculated gap, ε∞ and a light band's mass can be far off, and the polarons' values with them.", "The remaining notes are on the crystal's structure and ground state.", "An estimate puts this formula's other structure higher. It rests on a stored DFT result in the DFT code's r²SCAN+rVV10, shifted by a fit to the scale of the DFT code's r²SCAN. Only the shift depends on a structure that a learned potential relaxed."]}, "run_times": {"this_property": ["r²SCAN DFPT Γ-point phonons, permittivity and Born charges with their ground state (14 atoms, 120 k-points, further k-points of its own for the field's response): 6.5 min on 16 vCPUs (Intel Xeon).", "r²SCAN single point with band energies, 2 runs (14 atoms, 48 k-points, bands at 189 k-points): 8 to 14 s each on 16 vCPUs.", "r²SCAN single point with band energies, 6 runs (14 atoms, 48 k-points): from 12 s (bands at 2 k-points) to 22 s (bands at 44 k-points) on 4 vCPUs (Intel Xeon), summing to 1.7 min.", "Together these used 2.0 vCPU-hours."]}}